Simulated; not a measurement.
{"formula": "HfZr2NiIr2Ga3", "space_group": "Amm2", "property": "surface energy and work function", "of": {"face": "(0 1 0)", "termination": "Zr, with Ir at 0.38 Å beneath it as cut"}, "method": {"name": "r²SCAN on a slab", "program": "dft", "known_error": "In our r²SCAN tests, work functions were 0.2 eV too low on average and up to 0.7 (37 faces of 16 crystals), and five elements' mean surface energies within 21% of measurement; compounds' are untested."}, "notes": ["The surface stress is rough: in our test on one face of a metal, it went from 0.8 to 1.9 N/m with the mesh and the thickness.", "The cut breaks 16.9 Zr–Ga (3.00 Å), 16.9 Zr–Ir (2.77 Å) and 8.4 Ir–Ga (2.73 Å) bonds per nm², for the two new faces together.", "The slab is bare and stoichiometric. A learned potential (PET-OMat) chose its cut and starting positions, from which r²SCAN relaxed it. A reconstruction may have been missed, and no other thickness was tried.", "The values leave out spin–orbit coupling."], "caution": "Some of these results are doubtful; see the notes after them.", "structure": {"cell": {"a": 3.265, "b": 12.52, "c": 7.257}, "sites": [["Hf", "2a", 0, 0, 0], ["Zr", "4d", 0, 0.1955, 0.4146], ["Ni", "2a", 0, 0, 0.611], ["Ir", "4e", 0.5, 0.1654, 0.1093], ["Ga", "2b", 0.5, 0, 0.3497], ["Ga", "4e", 0.5, 0.1301, 0.741]], "relaxed_in": "r²SCAN", "starting_structure": "a calculated one from the Open Quantum Materials Database", "slab": {"atoms": 18, "thickness_A": 12.5, "surface_cell": {"a": 3.26, "b": 7.26, "gamma": 90.0}}}, "values": {"surface_energy_J_per_m2": 2.29, "work_function_eV": 3.99, "tensile_surface_stress_averaged_over_directions_N_per_m": 1.9, "outer_atoms_move_out_from_slab_middle_A": {"Zr": -0.21}}, "ground_state": {"method": "r²SCAN", "program": "dft", "energy_above_hull_meV_per_atom": 1, "magnetic_order": "none"}, "notes_on_the_results": {"notes": ["The final run, on a finer mesh than the relaxation's, leaves forces of up to 0.09 eV/Å, so the moves are rough."]}, "run_times": {"this_property": ["The learned potential PET-OMat, first guess at the structure, which DFT may not use (9 atoms): 11 s on 4 vCPUs (AMD EPYC).", "The learned potential PET-OMat, screening and relaxations of candidate slabs, 3 runs (at most 112 atoms): from 41 s (1 face) to 3.1 min (12 faces) on 16 vCPUs (Intel Xeon), summing to 4.7 min.", "r²SCAN relaxation in a fixed cell, 4 runs (cell with vacuum): from 43 s (18 atoms, 60 k-points, 5 steps) to 3.9 min (45 atoms, 25 k-points, 7 steps) on 16 vCPUs (Intel Xeon), summing to 7.9 min.", "r²SCAN single point, 8 runs: from 21 s (9 atoms, 1,496 k-points) to 2.3 min (45 atoms, 49 k-points, cell with vacuum) on 16 vCPUs, summing to 10 min.", "Together these used 6.0 vCPU-hours.", "These runs were for 4 cuts of its faces together."]}}